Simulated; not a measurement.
{"title": "Sb in place of Si, by its depth in H-covered Si(111)", "sort": "surface segregation", "process": "epitaxy on Si from the vapour, or its doping, pretreatment or contamination", "equation": "Sb (deep) + Si (shallow) → Sb (shallow) + Si (deep)", "surface": "H-covered Si(111): unreconstructed. Each dangling bond bears H.", "series": [{"series": "surface segregation, as the dopant changes (crystal: Si; face: (111); cover: H)", "what_changes": "the dopant", "here": "Sb"}, {"series": "surface segregation, as the face changes (dopant: Sb; crystal: Si; cover: H)", "what_changes": "the face", "here": "(111)"}, {"series": "surface segregation, as the crystal changes (dopant: Sb; face: (111); cover: H)", "what_changes": "the crystal", "here": "Si"}], "method": {"slab": "The slab has 12 atomic layers, and was built at the bulk's r²SCAN+rVV10 lattice constants. Its lowest two layers are held, as is the underside's ending of H. The top's reconstruction and cover were chosen, and weren't tested against others. The dopant was relaxed from the lattice's sites. No other form, such as an interstitial, was searched for. For this record DFT relaxed all but the 27 held atoms of the slab's 126 (Si₁₀₇SbH₁₈), in a periodic cell of 11.53 by 11.53 Å at 120° (1.15 nm²) that is 32.5 Å high.", "dft": "Plane-wave PAW DFT in our DFT code, with a cutoff of 510 eV (around which the plane waves fade out), a 2×2 mesh of k-points shifted from Γ by 0.5 and 0.5 of a step, Gaussian smearing of 0.02 eV and a dipole correction. Each gas is one molecule in a box, at the same cutoff. Structures were converged on r²SCAN+rVV10's own forces, to 0.03 eV/Å unless a doubt says otherwise, by our optimiser, in which a learned potential only chooses the next point. Each energy is then a single point with a search for lower electronic states, magnetic ones included. The values in HSE06-D3(BJ), rev-vdW-DF2 and RPBE are such single points on r²SCAN+rVV10's structures, and not those methods' own minima or saddles. RPBE has no dispersion term, so can put a state that dispersion binds, as it does a large adsorbed molecule, far too high.", "search": "Each slab was relaxed by DFT from the built lattice, with no search for rebuilt forms, so a lower form may exist."}, "known_errors": ["This sort of step missed our check against measurements. Against 6 measured segregation enthalpies on Si(001) and Ge(001), r²SCAN+rVV10 was off by 0.29 eV on average (53% of their mean size), and too low in 4. On the same structures the error was 0.30 eV (53%) in HSE06-D3(BJ), 0.26 eV (47%) in rev-vdW-DF2, 0.28 eV (51%) in RPBE. Of 9 differences over 0.3 eV between those cases, r²SCAN+rVV10 had the right sign in 8, and was off by 0.39 eV (72%) on average. The references are all one laboratory's, from growth that may not have reached equilibrium, and no compound was checked.", "On our structures, mostly of non-metals, VASP's single points repeated 133 of r²SCAN+rVV10's barriers to 0.008 eV on average (1% of their mean size), and 159 reaction energies to 0.012 eV (1%). A finer k-mesh moved such values by under 0.01 eV on average (under 1%), and by 0.17 eV at most.", "Segregation energies can depend more on the k-mesh than that average, where the dopant gives a carrier. A dopant can also give its carrier to the surface's own states, and its energy then needn't have levelled off by the deep reference's layer.", "Energies are electronic ones, extrapolated to no smearing, with no zero-point, thermal or entropy terms and no spin–orbit coupling. They hold for this slab and coverage, and the slab's size wasn't varied for this case."], "values": [{"quantity": "segregation energy to the top atomic layer", "definition": "The neutral slab's energy with the Sb atom there, less that with it in the eighth atomic layer, so it's negative where the shallower site is favoured. There is one Sb atom to 115 Å² of the face, so neither state is the dilute bulk's. In a covered site the Sb atom starts bonded to that site's H.", "eV": {"r²SCAN+rVV10": 0.47, "HSE06-D3(BJ)": 0.51, "rev-vdW-DF2": 0.44, "RPBE": 0.45}, "agreement": "The slab's 3 methods with dispersion agree on the sign, and span 0.07 eV, or 15% of r²SCAN+rVV10's value. RPBE, without dispersion, has the same sign as r²SCAN+rVV10."}, {"quantity": "segregation energy to the second atomic layer", "definition": "As for the value before, at this site.", "eV": {"r²SCAN+rVV10": 0.12, "HSE06-D3(BJ)": 0.17, "rev-vdW-DF2": 0.11, "RPBE": 0.12}, "agreement": "The slab's 3 methods with dispersion agree on the sign, and span 0.06 eV, or 50% of r²SCAN+rVV10's value. RPBE, without dispersion, has the same sign as r²SCAN+rVV10."}, {"quantity": "segregation energy to the third atomic layer", "definition": "As for the value before, at this site.", "eV": {"r²SCAN+rVV10": 0.03, "HSE06-D3(BJ)": 0.04, "rev-vdW-DF2": 0.03, "RPBE": 0.03}, "agreement": "The slab's 3 methods with dispersion agree on the sign, and span 0.01 eV."}, {"quantity": "segregation energy to the fourth atomic layer", "definition": "As for the value before, at this site.", "eV": {"r²SCAN+rVV10": 0.02, "HSE06-D3(BJ)": 0.03, "rev-vdW-DF2": 0.02, "RPBE": 0.02}, "agreement": "The slab's 3 methods with dispersion agree on the sign, and span 0.01 eV."}, {"quantity": "segregation energy to the top atomic layer, with that site's H gone to the gas as ½ H₂", "definition": "The energy of the slab with a bare Sb atom in its top layer and of half a H₂ molecule, less that of the wholly covered slab with the Sb atom in the eighth atomic layer.", "eV": {"r²SCAN+rVV10": -0.94, "HSE06-D3(BJ)": -0.85, "rev-vdW-DF2": -0.99, "RPBE": -1.13}, "agreement": "The slab's 3 methods with dispersion agree on the sign, and span 0.14 eV, or 15% of r²SCAN+rVV10's value. RPBE, without dispersion, has the same sign as r²SCAN+rVV10."}], "notes": ["In HSE06-D3(BJ) the total moment of 5 of the states doesn't fit the number of electrons, since levels are partly filled over the k-points. A state with a gap may lie lower in that method."], "states": {"about": "All of these are r²SCAN+rVV10's, unless a key names another method. An atom's number is its place in the cell, and a bonded neighbour is any atom within about 1.3 times the sum of the covalent radii, which at a saddle can be a mere contact. Bader's charges are left out where their basins were doubtful, and on a slab with covalent bonds between like atoms, where their signs can mislead. Löwdin's are on another scale, and are too positive by the electrons that their orbitals miss, as their mean shows. A slab's gap and edges are those of the whole thin slab at its k-points, surface states and underside included, so they aren't the material's own. Those points omit Γ, so they can overstate even the slab's gap, and serve only to compare states. Where a molecule has no bound empty level, its LUMO is a state of its box. The dipole is the whole cell's, and is positive where its positive end is on top.", "each": [{"state": "Sb in the top atomic layer", "formula": "Si₁₀₇SbH₁₈", "forms_relaxed_by_dft": 1, "bonded_neighbours_Å": {"Sb5": "H125 1.70, Si18 2.55, Si14 2.55, Si17 2.55"}, "loewdin_charges_e": {"Sb5": 0.45, "mean of all atoms": 0.04}, "gap_eV": {"r²SCAN+rVV10": 0.0, "HSE06-D3(BJ)": 0.0}, "dipole_e_Å": 0.37, "positions_Å": "Sb5 1.97 5.52 23.93; Si14 1.96 3.11 23.11; Si17 -0.12 6.73 23.11; Si18 4.05 6.74 23.11; H125 1.98 5.51 25.64"}, {"state": "Sb in the second atomic layer", "formula": "Si₁₀₇SbH₁₈", "forms_relaxed_by_dft": 1, "bonded_neighbours_Å": {"Sb14": "Si5 2.55, Si1 2.55, Si2 2.55, Si23 2.58"}, "loewdin_charges_e": {"Sb14": 0.32, "mean of all atoms": 0.04}, "gap_eV": {"r²SCAN+rVV10": 0.0, "HSE06-D3(BJ)": 0.0}, "dipole_e_Å": 0.32, "positions_Å": "Si1 -0.14 2.09 24.01; Si2 4.07 2.09 24.01; Si5 1.97 5.73 24.01; Sb14 1.97 3.30 23.24; Si23 1.96 3.31 20.66"}, {"state": "Sb in the third atomic layer", "formula": "Si₁₀₇SbH₁₈", "forms_relaxed_by_dft": 1, "bonded_neighbours_Å": {"Sb23": "Si28 2.55, Si32 2.55, Si31 2.56, Si14 2.58"}, "loewdin_charges_e": {"Sb23": 0.33, "mean of all atoms": 0.04}, "gap_eV": {"r²SCAN+rVV10": 0.0, "HSE06-D3(BJ)": 0.0}, "dipole_e_Å": 0.19, "positions_Å": "Si14 1.97 3.30 23.45; Sb23 1.96 3.30 20.88; Si28 1.95 0.91 19.98; Si31 -0.11 4.50 19.98; Si32 4.03 4.51 19.98"}, {"state": "Sb in the fourth atomic layer", "formula": "Si₁₀₇SbH₁₈", "forms_relaxed_by_dft": 1, "bonded_neighbours_Å": {"Sb31": "Si22 2.55, Si26 2.55, Si23 2.56, Si40 2.56"}, "loewdin_charges_e": {"Sb31": 0.33, "mean of all atoms": 0.04}, "gap_eV": {"r²SCAN+rVV10": 0.0, "HSE06-D3(BJ)": 0.0}, "dipole_e_Å": 0.15, "positions_Å": "Si22 -2.04 3.21 20.91; Si23 2.12 3.21 20.91; Si26 0.05 6.82 20.91; Sb31 0.04 4.42 20.05; Si40 0.02 4.42 17.49"}, {"state": "Sb in the eighth atomic layer", "formula": "Si₁₀₇SbH₁₈", "forms_relaxed_by_dft": 1, "bonded_neighbours_Å": {"Sb68": "Si55 2.55, Si59 2.55, Si56 2.55, Si77 2.55"}, "loewdin_charges_e": {"Sb68": 0.33, "mean of all atoms": 0.04}, "gap_eV": {"r²SCAN+rVV10": 0.0, "HSE06-D3(BJ)": 0.0}, "dipole_e_Å": -0.08, "positions_Å": "Si55 -0.14 2.11 14.64; Si56 4.03 2.11 14.64; Si59 1.95 5.72 14.64; Sb68 1.94 3.32 13.80; Si77 1.93 3.32 11.24"}, {"state": "Sb in the top atomic layer, without that site's H", "formula": "Si₁₀₇SbH₁₇", "forms_relaxed_by_dft": 1, "bonded_neighbours_Å": {"Sb5": "Si17 2.58, Si14 2.58, Si18 2.58"}, "loewdin_charges_e": {"Sb5": 0.11, "mean of all atoms": 0.04}, "gap_eV": {"r²SCAN+rVV10": 1.09, "HSE06-D3(BJ)": 1.5}, "band_edges_from_the_vacuum_eV": {"r²SCAN+rVV10": {"highest_filled": -4.99, "lowest_empty": -3.9}, "HSE06-D3(BJ)": {"highest_filled": -5.21, "lowest_empty": -3.71}}, "dipole_e_Å": -0.04, "positions_Å": "Sb5 1.93 5.55 24.45; Si14 1.93 3.30 23.18; Si17 -0.02 6.67 23.18; Si18 3.87 6.67 23.18"}, {"state": "H₂ in the gas", "formula": "H₂", "bonded_neighbours_Å": {"H1": "H2 0.74"}, "loewdin_charges_e": {"H1": 0.04, "mean of all atoms": 0.04}, "homo_lumo_gap_eV": {"r²SCAN+rVV10": 10.91, "HSE06-D3(BJ)": 11.48}}]}, "run_times": ["r²SCAN+rVV10 relaxation in our DFT code, with the learned potential PET-MAD choosing the steps, 6 runs (125 to 126 atoms): 78 to 893 s each on 16 vCPUs (AMD EPYC, Intel Xeon).", "r²SCAN+rVV10 single point in our DFT code, with a search for lower electronic states, 6 runs (125 to 126 atoms): 219 to 409 s each on 16 vCPUs (Intel Xeon).", "r²SCAN+rVV10 relaxation of a molecule in our DFT code, with the learned potential PET-MAD choosing the steps (2 atoms): 15 s on 8 vCPUs (AMD EPYC).", "r²SCAN+rVV10 single point of a molecule in our DFT code, with a search for lower electronic states (2 atoms): 18 s on 8 vCPUs (AMD EPYC).", "rev-vdW-DF2 single point in our DFT code, with a search for lower electronic states, 6 runs (125 to 126 atoms): 138 to 284 s each on 16 vCPUs (Intel Xeon).", "RPBE single point in our DFT code, with a search for lower electronic states, 6 runs (125 to 126 atoms): 105 to 334 s each on 16 vCPUs (AMD EPYC, Intel Xeon).", "HSE06-D3(BJ) single point in our DFT code, with a search for lower electronic states, 6 runs (125 to 126 atoms): 18 to 24 s each on one H100.", "rev-vdW-DF2 single point of a molecule in our DFT code, with a search for lower electronic states (2 atoms): 9 s on 8 vCPUs (AMD EPYC).", "RPBE single point of a molecule in our DFT code, with a search for lower electronic states (2 atoms): 6 s on 8 vCPUs (AMD EPYC).", "HSE06-D3(BJ) single point of a molecule in our DFT code, with a search for lower electronic states (2 atoms): 9 s on 8 vCPUs (AMD EPYC).", "ωB97M-V single point of a molecule in our DFT code, with a search for lower electronic states (2 atoms): 22 s on 8 vCPUs (AMD EPYC)."]}